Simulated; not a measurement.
{"material": "amorphous SiO₂/largely crystalline HfO₂ with an oxide layer of 75% Al and 25% Ag", "family": "dipole layers between amorphous silica and largely crystalline hafnia", "design": {"dopant": "Al", "codopant": "Ag", "share": 25}, "added_cations_1e14_per_cm2": {"Ag": 1.81, "Al": 5.44}, "method": "Learned potentials made this structure. NEP89 quenched the two films, and PET-MAD relaxed them, and then, with every mass set to 25 u, melted the middle of the stack at 5000 K, held it at 3200 K for 4.5 ps, cooled it to 1400 K in 9 ps and then to 100 K, and relaxed it. r²SCAN at 500 eV (PAW, Γ point, dipole correction) then relaxed it for up to 12 steps, towards 0.12 eV/Å. Atoms tagged 0 stayed where the potentials put them, and those tagged 2 moved as one body. The undoped stacks' and crystalline oxides' values were calculated beforehand in the DFT code, with the same PAW files. A threshold shift is the vacuum step of a blank, which is the same stack with a layer of HfO₂, less this stack's.", "check_against_measurements": "This method missed its check: for six elements, differences between mean shifts were 0.32 V off, where 0.25 was allowed and predicting no change gives 0.44. That supports a large change's direction, and not its size. The other quantities are unchecked. No measured shift was compared for Ag. Measured with Al alone, in other stacks: +40 mV for each 10¹⁴/cm² (Suarez-Segovia et al., IEEE Electron Device Letters), and +0.12 V for 0.56 nm of its oxide (Zheng et al., IEEE Transactions on Electron Devices, 2022).", "limits": "There is no silicon channel, gate metal or fixed charge, and the layer was put at the interface by hand. The potentials have no explicit long-range electrostatics. PET-MAD's energies favour large dipoles more than r²SCAN's do, so it probably exaggerates differences between layers. The slab's free faces can set its gap. The melt's height is fixed by an assumed volume for each oxide, which the added thickness mostly repeats.", "note": "This is one small glass. Its step scatters from glass to glass by 0.6 to 1.2 V, depending on the layer, so only the mean of many is a prediction. A state's shares are as the DFT code divides it among the atoms, and another division would give other shares.", "zero_of_the_shifts": "The blank only adds HfO₂ to HfO₂, which should shift nothing, yet its vacuum step lies 0.26 ± 0.05 V from that of the stack with no layer, for an unknown cause. So the zero of these shifts is unsure by about that much, and those from the blank were mostly more negative than the measured ones.", "threshold_shift_of_all_cells_V": {"mean": -0.353, "standard_error": 0.078, "cells": 125, "mean_from_the_stack_with_no_layer": -0.095}, "r2SCAN": {"vacuum_step_hafnia_less_silica_eV": -1.447, "slab_gap_eV": 3.452, "highest_filled_state_shares": {"Si": 0.01, "O": 0.36, "Hf": 0.01, "Al": 0.01, "Ag": 0.61}, "lowest_empty_state_shares": {"Si": 0.0, "O": 0.41, "Hf": 0.56, "Al": 0.01, "Ag": 0.01}, "threshold_shift_V": -0.394, "largest_force_left_eV_per_angstrom": 0.48, "dopants": {"Ag": {"effective_coordination_number": 2.62, "oxygen_bond_angstrom": 2.283, "share_of_its_oxygens_on_Si": 0.67, "share_of_its_oxygens_on_Hf": 0.17}, "Al": {"effective_coordination_number": 4.03, "oxygen_bond_angstrom": 1.786, "share_of_its_oxygens_on_Si": 0.59, "share_of_its_oxygens_on_Hf": 0.5}}, "Si_O_Si_bridges": 40, "oxygens_on_one_Si": 15, "O_O_bonds": 0}, "structure_from_the_learned_potentials": {"cell_angstrom": [10.5, 10.5, 28.0], "elements": "Si O O O O Si Si O O O Si O Si O O Si Si O Si Si O O O O O O O Si O O Si O O O O O O O Si O Si Si O O Si O Si O O O O Si O O O O Si O O O Si O O Si O O Si O O Si Si Si O O O O Hf O O Hf Hf O O O O O Hf O O O O O Hf O O O Hf O O O O O O Hf O O Hf Hf Hf O O O O O Hf O O Hf Hf Hf O O Hf O O Hf O O O O Hf Hf O O Hf O Hf O Hf Hf O Hf Hf O O O O Al O Al O O O Ag Al O O Al O Ag Al Al", "tags": "111110100100100011010101010011010011110010011010100100100001111001011011112111211211121112121122212211112122121221111112222221212122112222122222111111111111111111", "positions_angstrom": [[7.35, 4.315, 13.827], [7.257, 9.433, 11.755], [3.653, 6.537, 9.827], [10.163, 9.343, 11.424], [7.657, 3.171, 12.735], [1.683, 9.349, 5.806], [9.326, 6.496, 9.556], [3.358, 4.165, 8.402], [4.925, 0.256, 5.564], [8.599, 7.497, 10.576], [9.61, 0.079, 5.99], [5.833, 0.377, 8.03], [2.34, 1.948, 11.298], [0.012, 7.313, 8.682], [5.95, 8.423, 5.234], [5.747, 9.278, 8.3], [7.274, 2.204, 9.567], [5.542, 0.099, 17.244], [7.364, 8.308, 6.078], [4.225, 1.118, 13.39], [2.105, 6.207, 7.65], [0.45, 5.121, 12.716], [8.967, 1.576, 5.812], [5.688, 2.754, 16.996], [4.511, 8.769, 7.355], [5.508, 9.265, 9.866], [7.072, 8.589, 7.662], [4.584, 9.181, 5.761], [6.035, 3.103, 9.629], [1.807, 0.466, 11.744], [1.116, 0.447, 8.111], [3.491, 2.272, 12.431], [8.209, 4.13, 6.503], [3.106, 8.949, 5.083], [10.467, 6.82, 14.852], [4.512, 7.063, 14.795], [5.555, 1.662, 14.112], [4.836, 10.486, 12.31], [8.014, 2.541, 6.734], [8.266, 6.064, 8.403], [8.725, 8.592, 11.784], [0.682, 6.831, 7.278], [0.907, 7.991, 6.2], [2.21, 8.308, 11.298], [5.637, 9.305, 11.495], [1.533, 2.036, 8.096], [9.374, 0.54, 14.972], [8.243, 2.182, 8.306], [1.668, 5.154, 10.169], [2.145, 10.183, 7.118], [6.48, 2.259, 6.327], [1.218, 9.614, 11.02], [10.131, 0.107, 7.548], [10.202, 5.732, 6.622], [2.11, 8.19, 17.228], [7.892, 6.78, 5.909], [8.597, 5.654, 6.853], [3.987, 2.076, 7.136], [8.492, 9.428, 5.671], [9.745, 5.114, 10.372], [0.578, 4.573, 11.201], [3.365, 5.973, 12.452], [7.914, 1.344, 10.713], [5.31, 1.259, 6.768], [0.48, 10.253, 5.112], [3.201, 2.028, 9.894], [3.064, 2.584, 8.334], [1.253, 10.138, 9.486], [4.843, 7.937, 11.838], [2.675, 5.5, 8.969], [3.469, 7.183, 11.356], [10.225, 5.344, 14.19], [9.131, 0.714, 13.375], [5.846, 5.633, 17.0], [2.079, 9.247, 21.103], [7.24, 3.626, 15.309], [7.393, 9.355, 17.466], [7.306, 7.919, 18.891], [9.077, 9.247, 21.102], [3.795, 9.349, 17.691], [2.073, 6.709, 18.784], [3.829, 8.921, 22.916], [8.609, 5.318, 13.924], [2.053, 5.315, 17.292], [0.492, 0.116, 19.238], [2.074, 1.274, 20.902], [0.234, 4.14, 17.277], [0.303, 5.379, 19.185], [3.937, 5.372, 19.066], [5.578, 3.995, 21.102], [7.266, 2.689, 19.008], [9.079, 3.999, 21.105], [5.55, 6.727, 18.824], [3.112, 0.77, 14.529], [3.828, 1.228, 22.856], [0.327, 6.48, 22.866], [3.83, 10.36, 21.385], [9.868, 9.511, 15.33], [7.328, 6.479, 22.861], [2.079, 3.999, 21.1], [0.376, 7.906, 19.071], [7.232, 0.132, 19.231], [3.791, 0.134, 19.242], [5.582, 1.504, 18.752], [0.331, 3.669, 22.915], [9.106, 0.041, 17.608], [5.578, 7.774, 22.492], [0.327, 10.362, 21.386], [7.385, 4.127, 17.5], [7.327, 3.669, 22.917], [0.423, 2.67, 18.832], [0.327, 8.922, 22.915], [9.076, 1.275, 20.905], [3.829, 2.658, 18.77], [3.728, 4.115, 17.097], [3.84, 4.427, 15.183], [2.16, 2.739, 16.805], [9.072, 1.595, 18.821], [9.11, 6.744, 18.783], [9.077, 7.775, 22.492], [9.079, 6.526, 20.908], [3.829, 6.479, 22.864], [5.577, 2.523, 22.491], [5.576, 1.274, 20.905], [0.328, 1.229, 22.858], [2.102, 1.573, 18.769], [7.326, 8.92, 22.916], [5.379, 8.137, 17.218], [5.576, 6.522, 20.908], [9.217, 8.092, 17.254], [9.078, 2.524, 22.491], [2.077, 7.776, 22.496], [0.226, 4.27, 15.269], [7.27, 5.377, 19.224], [0.328, 5.114, 21.393], [5.579, 9.245, 21.1], [3.829, 5.112, 21.39], [7.329, 1.228, 22.862], [0.307, 9.33, 17.607], [7.329, 5.111, 21.39], [2.077, 6.526, 20.911], [2.078, 2.524, 22.488], [7.329, 10.362, 21.388], [3.828, 3.67, 22.916], [8.757, 8.001, 13.227], [7.365, 7.979, 15.629], [2.127, 0.21, 17.127], [9.063, 7.961, 14.932], [5.976, 5.066, 13.412], [8.065, 1.566, 12.405], [1.046, 2.984, 11.303], [9.022, 2.917, 17.273], [7.843, 0.83, 15.593], [5.099, 4.025, 11.404], [1.908, 1.338, 15.675], [0.188, 1.373, 15.433], [3.802, 7.924, 19.129], [6.488, 1.989, 15.524], [9.031, 5.4, 17.27], [2.218, 7.116, 15.05], [4.337, 5.556, 13.911], [5.858, 7.104, 15.851]]}, "structure_after_r2SCAN": {"cell_angstrom": [10.5, 10.5, 28.0], "elements": "Si O O O O Si Si O O O Si O Si O O Si Si O Si Si O O O O O O O Si O O Si O O O O O O O Si O Si Si O O Si O Si O O O O Si O O O O Si O O O Si O O Si O O Si O O Si Si Si O O O O Hf O O Hf Hf O O O O O Hf O O O O O Hf O O O Hf O O O O O O Hf O O Hf Hf Hf O O O O O Hf O O Hf Hf Hf O O Hf O O Hf O O O O Hf Hf O O Hf O Hf O Hf Hf O Hf Hf O O O O Al O Al O O O Ag Al O O Al O Ag Al Al", "tags": "111110100100100011010101010011010011110010011010100100100001111001011011112111211211121112121122212211112122121221111112222221212122112222122222111111111111111111", "positions_angstrom": [[7.524, 4.33, 13.586], [7.333, 9.285, 11.74], [3.696, 6.532, 9.769], [10.243, 9.332, 11.379], [7.861, 3.315, 12.395], [1.683, 9.349, 5.806], [9.363, 6.431, 9.532], [3.358, 4.165, 8.402], [4.925, 0.256, 5.564], [8.69, 7.397, 10.602], [9.61, 0.079, 5.99], [5.833, 0.377, 8.03], [2.457, 1.919, 11.248], [0.012, 7.313, 8.682], [5.95, 8.423, 5.234], [5.747, 9.278, 8.3], [7.085, 2.14, 9.432], [5.794, 0.252, 16.745], [7.364, 8.308, 6.078], [4.488, 1.112, 13.155], [2.105, 6.207, 7.65], [0.491, 5.132, 12.551], [8.967, 1.576, 5.812], [5.836, 2.822, 16.7], [4.511, 8.769, 7.355], [5.546, 9.206, 9.847], [7.072, 8.589, 7.662], [4.584, 9.181, 5.761], [5.957, 3.197, 9.29], [1.914, 0.452, 11.746], [1.116, 0.447, 8.111], [3.693, 2.261, 12.289], [8.209, 4.13, 6.503], [3.106, 8.949, 5.083], [10.722, 6.815, 14.66], [4.69, 7.076, 14.561], [6.046, 1.538, 13.631], [4.897, 10.368, 12.179], [8.014, 2.541, 6.734], [8.266, 6.064, 8.403], [8.838, 8.537, 11.753], [0.682, 6.831, 7.278], [0.907, 7.991, 6.2], [2.295, 8.311, 11.265], [5.742, 9.179, 11.444], [1.533, 2.036, 8.096], [9.565, 0.595, 14.639], [8.243, 2.182, 8.306], [1.682, 5.197, 10.157], [2.145, 10.183, 7.118], [6.48, 2.259, 6.327], [1.295, 9.614, 11.004], [10.131, 0.107, 7.548], [10.202, 5.732, 6.622], [2.359, 8.212, 16.879], [7.892, 6.78, 5.909], [8.597, 5.654, 6.853], [3.987, 2.076, 7.136], [8.492, 9.428, 5.671], [9.773, 4.984, 10.234], [0.6, 4.497, 11.095], [3.401, 5.942, 12.369], [7.38, 1.261, 10.701], [5.31, 1.259, 6.768], [0.48, 10.253, 5.112], [3.271, 1.942, 9.832], [3.064, 2.584, 8.334], [1.3, 10.151, 9.481], [4.937, 7.824, 11.777], [2.675, 5.5, 8.969], [3.518, 7.159, 11.294], [10.365, 5.359, 14.033], [9.016, 0.806, 13.14], [6.184, 5.739, 16.638], [2.32, 9.271, 20.735], [7.396, 3.502, 15.003], [7.589, 9.485, 17.033], [7.588, 7.972, 18.454], [9.318, 9.271, 20.733], [4.001, 9.369, 17.319], [2.305, 6.752, 18.426], [4.07, 8.945, 22.548], [8.732, 5.358, 13.892], [2.269, 5.346, 16.976], [0.795, 0.106, 18.895], [2.316, 1.298, 20.533], [0.467, 4.155, 17.008], [0.535, 5.404, 18.844], [4.215, 5.407, 18.674], [5.819, 4.019, 20.734], [7.472, 2.729, 18.654], [9.32, 4.023, 20.737], [5.828, 6.795, 18.465], [3.536, 0.875, 14.44], [4.069, 1.252, 22.488], [0.568, 6.504, 22.498], [4.071, 10.384, 21.017], [10.137, 9.603, 15.026], [7.57, 6.503, 22.493], [2.32, 4.023, 20.732], [0.591, 7.928, 18.699], [7.387, 0.178, 18.854], [4.053, 0.154, 18.853], [5.783, 1.553, 18.413], [0.572, 3.693, 22.547], [9.359, -0.02, 17.4], [5.819, 7.799, 22.124], [0.568, 10.386, 21.018], [7.615, 4.155, 17.14], [7.568, 3.693, 22.549], [0.62, 2.673, 18.543], [0.568, 8.947, 22.547], [9.317, 1.299, 20.537], [4.017, 2.683, 18.491], [3.928, 4.12, 16.847], [4.08, 4.368, 14.937], [2.335, 2.762, 16.533], [9.265, 1.628, 18.477], [9.334, 6.782, 18.402], [9.318, 7.799, 22.124], [9.32, 6.55, 20.539], [4.071, 6.503, 22.496], [5.819, 2.547, 22.123], [5.817, 1.298, 20.537], [0.569, 1.253, 22.49], [2.293, 1.576, 18.434], [7.567, 8.944, 22.548], [5.598, 8.232, 16.892], [5.817, 6.546, 20.54], [9.54, 8.028, 16.766], [9.319, 2.548, 22.123], [2.318, 7.8, 22.127], [0.432, 4.243, 15.026], [7.504, 5.416, 18.875], [0.57, 5.138, 21.024], [5.82, 9.269, 20.731], [4.07, 5.137, 21.022], [7.57, 1.252, 22.494], [0.561, 9.349, 17.234], [7.57, 5.135, 21.022], [2.318, 6.55, 20.542], [2.319, 2.548, 22.119], [7.57, 10.386, 21.02], [4.069, 3.694, 22.547], [8.961, 7.943, 13.177], [7.544, 8.15, 15.35], [2.3, 0.233, 16.76], [9.34, 7.984, 14.863], [6.149, 5.107, 13.183], [7.689, 1.599, 12.401], [1.171, 2.952, 11.228], [9.25, 2.923, 16.939], [8.069, 0.782, 15.469], [5.548, 4.353, 11.063], [2.113, 1.403, 15.359], [0.419, 1.436, 14.976], [4.032, 7.963, 18.77], [6.636, 1.868, 15.335], [9.257, 5.404, 16.938], [2.399, 7.243, 14.623], [4.506, 5.543, 13.717], [6.092, 7.19, 15.526]]}, "run_times": ["melt and quench of 2 cells with the learned potential PET-MAD, 64 runs (162 atoms): 2,179 to 6,500 s each on 4 vCPUs (AMD EPYC, Intel Xeon).", "r²SCAN relaxation, 127 runs (162 atoms): 92 to 948 s each on 16 vCPUs (AMD EPYC, Intel Xeon).", "HSE06 single point, 4 runs (162 atoms): 328 to 1,134 s each on 16 vCPUs (AMD EPYC, Intel Xeon)."]}